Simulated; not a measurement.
{"series": "Ions by the loss of Cp from MnCp(CO)L (L neutral), in the gas", "what_changes": "the ligand L", "about": "These values are gathered from the members' own records, and the series may have further members that aren't given here. A pair of members is compared in the methods that have both. The methods disagree on it if two put it in opposite orders, each by more than any stated margin, and it's otherwise too close to tell if one is within that margin. Signs are counted likewise. A percentage is null where the mean size is within the margin. Agreement between methods doesn't show that they're right.", "quantities": [{"quantity": "the threshold at 0 K of dissociative attachment, with the electron on what is lost, in eV"}, {"quantity": "the threshold at 0 K of dissociative ionisation, in eV", "methods_and_checks": ["A threshold is the least energy that an electron has to bring for the parts at rest, with no barrier or resonance calculated, and a negative one means that the step gives out energy. Single points in PySCF, in a triple-zeta basis with diffuse functions (quadruple zeta for CCSD(T)), on ωB97X-D3(BJ) structures, with a shared spin–orbit shift and, unless the value is vertical, zero-point energy. A member may never have been made. Each ion has the lowest form that any start reached. Other isomers weren't searched for, and may lie lower. The check that follows covers only the members that are marked as within it. On 16 measured thresholds of dissociative ionisation (of halomethanes, three hydrides and three carbonyls), ωB97M-V is off by a mean of 0.25 eV (2.1%), which passes the limit of 3% that was set beforehand, as do its trends."], "members": [{"member": "e⁻ + MnCp(C2Me2)(CO) → Mn(C2Me2)(CO)⁺ + Cp + 2 e⁻ (L = C2Me2, 2-butyne)", "note": "The methods disagree on the spin of MnCp(C2Me2)(CO): the singlet is lower in r²SCAN-D4 and B2GP-PLYP-D3(BJ), by up to 0.58 eV. The relaxed MnCp(C2Me2)(CO) is taken as the triplet in every method. In the reference determinant of B2GP-PLYP-D3(BJ), MnCp(C2Me2)(CO) is a mixture of spins (⟨S²⟩ is 2.68, against 2.00 for a pure triplet), which makes B2GP-PLYP-D3(BJ) less sure.", "ωB97M-V": 8.93, "PBE0-D3(BJ)": 8.91, "r²SCAN-D4": 9.43, "B2GP-PLYP-D3(BJ)": 9.13}, {"member": "e⁻ + MnCp(CO)(N2) → Mn(CO)(N2)⁺ + Cp + 2 e⁻ (L = N2, dinitrogen)", "note": "The methods disagree on the spin of MnCp(CO)(N2): the singlet is lower in B2GP-PLYP-D3(BJ), by up to 0.18 eV. The relaxed MnCp(CO)(N2) is taken as the triplet in every method. In the reference determinant of B2GP-PLYP-D3(BJ), MnCp(CO)(N2) is a mixture of spins (⟨S²⟩ is 2.50, against 2.00 for a pure triplet), which makes B2GP-PLYP-D3(BJ) less sure.", "ωB97M-V": 9.53, "PBE0-D3(BJ)": 9.64, "r²SCAN-D4": 10.33, "B2GP-PLYP-D3(BJ)": 9.56}, {"member": "e⁻ + MnCp(CO)(CNMe) → Mn(CO)(CNMe)⁺ + Cp + 2 e⁻ (L = CNMe, methyl isocyanide)", "note": "The methods disagree on the spin of MnCp(CO)(CNMe): the singlet is lower in B2GP-PLYP-D3(BJ), by up to 0.10 eV. The relaxed MnCp(CO)(CNMe) is taken as the triplet in every method. In the reference determinant of B2GP-PLYP-D3(BJ), MnCp(CO)(CNMe) is a mixture of spins (⟨S²⟩ is 2.58, against 2.00 for a pure triplet), which makes B2GP-PLYP-D3(BJ) less sure.", "ωB97M-V": 8.77, "PBE0-D3(BJ)": 8.8, "r²SCAN-D4": 9.43, "B2GP-PLYP-D3(BJ)": 8.85}, {"member": "e⁻ + MnCp(CO)(PF3) → Mn(CO)(PF3)⁺ + Cp + 2 e⁻ (L = PF3, trifluorophosphine)", "note": "The methods disagree on the spin of MnCp(CO)(PF3): the singlet is lower in B2GP-PLYP-D3(BJ), by up to 0.20 eV. The relaxed MnCp(CO)(PF3) is taken as the triplet in every method. In the reference determinant of B2GP-PLYP-D3(BJ), MnCp(CO)(PF3) is a mixture of spins (⟨S²⟩ is 2.24, against 2.00 for a pure triplet), which makes B2GP-PLYP-D3(BJ) less sure.", "ωB97M-V": 10.04, "PBE0-D3(BJ)": 10.03, "r²SCAN-D4": 10.69, "B2GP-PLYP-D3(BJ)": 10.44}, {"member": "e⁻ + MnCp(CO)(PH3) → Mn(CO)(PH3)⁺ + Cp + 2 e⁻ (L = PH3, phosphine)", "note": "The methods disagree on the spin of MnCp(CO)(PH3): the singlet is lower in B2GP-PLYP-D3(BJ), by up to 0.07 eV. The relaxed MnCp(CO)(PH3) is taken as the triplet in every method. In the reference determinant of B2GP-PLYP-D3(BJ), MnCp(CO)(PH3) is a mixture of spins (⟨S²⟩ is 2.55, against 2.00 for a pure triplet), which makes B2GP-PLYP-D3(BJ) less sure.", "ωB97M-V": 9.12, "PBE0-D3(BJ)": 9.1, "r²SCAN-D4": 9.72, "B2GP-PLYP-D3(BJ)": 9.16}, {"member": "e⁻ + MnCp(CO)(NH3) → Mn(CO)(NH3)⁺ + Cp + 2 e⁻ (L = NH3, ammine)", "note": "The methods disagree on the spin of MnCp(CO)(NH3): the singlet is lower in B2GP-PLYP-D3(BJ), by up to 0.38 eV. The relaxed MnCp(CO)(NH3) is taken as the triplet in every method. The quintet of MnCp(CO)(NH3) lies too close to its triplet to be sure of its spin. Its own record has more doubts.", "ωB97M-V": 8.65, "PBE0-D3(BJ)": 8.57, "r²SCAN-D4": 9.09, "B2GP-PLYP-D3(BJ)": 8.63}, {"member": "e⁻ + MnCp(CO)(NCMe) → Mn(CO)(NCMe)⁺ (rearranged) + Cp + 2 e⁻ (L = NCMe, acetonitrile)", "note": "MnCp(CO)(NCMe) has 1 further Mn–C contact at a bonding distance (2.03 Å). Mn(CO)(NCMe)⁺ has 1 stretched or broken Mn–C bond (3.17 Å). So this value isn't comparable with an intact ion's. The methods disagree on the spin of MnCp(CO)(NCMe): the singlet is lower in B2GP-PLYP-D3(BJ), by up to 0.51 eV. The relaxed MnCp(CO)(NCMe) is taken as the triplet in every method. In the reference determinant of B2GP-PLYP-D3(BJ), MnCp(CO)(NCMe) is a mixture of spins (⟨S²⟩ is 2.78, against 2.00 for a pure triplet), which makes B2GP-PLYP-D3(BJ) less sure. Its own record has more doubts.", "ωB97M-V": 8.42, "PBE0-D3(BJ)": 8.49, "r²SCAN-D4": 9.12, "B2GP-PLYP-D3(BJ)": 8.69}, {"member": "e⁻ + MnCp(CO)(OH2) → Mn(CO)(OH2)⁺ + Cp + 2 e⁻ (L = OH2, aqua)", "note": "The methods disagree on the spin of MnCp(CO)(OH2): the triplet is lower in r²SCAN-D4, by up to 0.25 eV. The relaxed MnCp(CO)(OH2) is taken as the quintet in every method. In the reference determinant of B2GP-PLYP-D3(BJ), MnCp(CO)(OH2) is a mixture of spins (⟨S²⟩ is 6.77, against 6.00 for a pure quintet), which makes B2GP-PLYP-D3(BJ) less sure. Its own record has more doubts.", "ωB97M-V": 8.87, "PBE0-D3(BJ)": 8.88, "r²SCAN-D4": 9.0, "B2GP-PLYP-D3(BJ)": 8.91}, {"member": "e⁻ + MnCp(CO)(SMe2) → Mn(CO)(SMe2)⁺ + Cp + 2 e⁻ (L = SMe2, dimethyl sulfide)", "note": "In the reference determinant of B2GP-PLYP-D3(BJ), MnCp(CO)(SMe2) is a mixture of spins (⟨S²⟩ is 2.57, against 2.00 for a pure triplet), which makes B2GP-PLYP-D3(BJ) less sure. In the reference determinant of B2GP-PLYP-D3(BJ), Mn(CO)(SMe2)⁺ is a mixture of spins (⟨S²⟩ is 6.50, against 6.00 for a pure quintet), which makes B2GP-PLYP-D3(BJ) less sure.", "ωB97M-V": 8.83, "PBE0-D3(BJ)": 8.75, "r²SCAN-D4": 9.31, "B2GP-PLYP-D3(BJ)": 8.92}], "agreement": {"margin": 0.05, "all methods": {"on_each_member's_sign": {"agree": 9, "disagree": 0}, "on_each_pair's_order": {"agree": 27, "disagree": 6, "too_close_to_tell": 3}}, "PBE0-D3(BJ) against ωB97M-V": {"on_each_member's_sign": {"agree": 9, "disagree": 0}, "on_each_pair's_order": {"agree": 33, "disagree": 0, "too_close_to_tell": 3}, "mean_difference": 0.00111, "mean_absolute_difference_as_percent_of_the_mean_size": 0.5, "mean_absolute_difference_in_changes_between_members_as_percent_of_their_mean_size": 13.5}, "r²SCAN-D4 against ωB97M-V": {"on_each_member's_sign": {"agree": 9, "disagree": 0}, "on_each_pair's_order": {"agree": 29, "disagree": 4, "too_close_to_tell": 3}, "mean_difference": 0.551, "mean_absolute_difference_as_percent_of_the_mean_size": 6.1, "mean_absolute_difference_in_changes_between_members_as_percent_of_their_mean_size": 40.0}, "B2GP-PLYP-D3(BJ) against ωB97M-V": {"on_each_member's_sign": {"agree": 9, "disagree": 0}, "on_each_pair's_order": {"agree": 33, "disagree": 1, "too_close_to_tell": 2}, "mean_difference": 0.126, "mean_absolute_difference_as_percent_of_the_mean_size": 1.4, "mean_absolute_difference_in_changes_between_members_as_percent_of_their_mean_size": 27.9}}}, {"quantity": "the threshold at 0 K of dissociative attachment, with the electron on what remains, in eV"}]}